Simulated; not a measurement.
{"step": "Co(iPr-amd)2* → Co(iPr-amd)* + iPr-amd*", "covered_by": "Co*, 32 in the cell, or 20.5 a nm²", "abbreviations": {"iPr-amd": "N,N'-diisopropylacetamidinate, C8H17N2"}, "face": "CoSi(100)", "about": "Part of a network of reactions for the thermal atomic layer deposition of CoSi on itself. The slab was cut from the crystal at rev-vdW-DF2's lattice (a = 4.419 Å), and is 7.5 Å thick, with its lowest 50% of atoms held and Co and Si outermost. In rev-vdW-DF2 it had the lowest surface energy, by only 1 to 3%, of 29 endings of 6 low-index faces that aren't polar, each in its smallest cell, at chemical potentials midway between those of the film's equilibria with its two neighbouring solids. In rev-vdW-DF2's tests of this slab with Cl, CO and an adatom, a finer k-mesh than the energies' moved an energy of adsorption by up to 0.008 eV (0.5%), a wider cell (where the site was the same) by 0.005 eV (0.3%), and more held layers by 0.01 eV (0.7%), where the percentages are of those energies' mean size. The clean slab has no moment in rev-vdW-DF2, but r²SCAN+rVV10 has a magnetic state that is 20 meV an atom lower, which isn't used.", "method": "Plane-wave PAW DFT in our DFT code. rev-vdW-DF2 made the structures and vibrations, from starts that learned potentials proposed, and r²SCAN+rVV10, optB88-vdW and RPBE are single points on those structures. optB88-vdW is close kin to rev-vdW-DF2, so their agreement shows little. RPBE has no dispersion, so it binds large fragments too weakly, to the slab and to each other. A star marks what is adsorbed. Energies are electronic, with no zero-point energy unless they say so. PET-MAD ran with D3 dispersion. The slab is Co64Si64, with its lowest 64 atoms held, in a cell of 1.56 nm² by 27.5 Å, with a dipole correction. Its k-mesh is 2×2 shifted for structures and 2×2 shifted for energies, which are extrapolated from a Gaussian smearing of 0.2 eV. Each energy had a search for lower electronic states. rev-vdW-DF2's also tested for a magnet, and the other methods have spin only where it found one. In a bond or a structure the slab's atoms are marked (s) and the layer's (l), and z is from the slab's highest atom under the layer alone. Atoms count as bonded within 1.22 times the sum of their covalent radii plus 0.1 Å, and hollows of different stacking aren't told apart. Wavenumbers are with the slab held still, so by the reduced mass the stretch of a bond to one of its atoms is too low, by up to about half where that atom is much the lighter. The layer is held still too, so the stretch of a heavy atom's bond to one of its light atoms can be several times too low. The layer serves as the surface. Its atoms stay near their places in the lowest arrangement found in which all touch the slab, and none of the slab's moves by over about 1.8 Å. Each energy is taken against that layer alone. Whatever the equation names is added to the whole layer. Whether such a layer would form, or last at a process's temperature, isn't tested here. Each reactant and product is at its lowest found, in a cell of its own with the whole layer.", "the_layer_alone_in_rev-vdW-DF2": {"copies_by_their_bonds": {"Co to 1 Co and 1 Si": 16, "Co to 2 Co and 3 Si": 8, "Co to 3 Co and 2 Si": 8}, "contacts_of_bonding_length_between_copies": {"Co–Co": 96}}, "search": "The learned potential PET-MAD began 32 scans, and refined the lowest. Another search began from a low pose of Co(iPr-amd)2* that DFT had relaxed. DFT tried only the lowest few paths, and a lower one may exist. Moves between sites are taken to be faster than the step.", "known_errors": ["Against 15 barriers of small molecules on Ru, Rh, Ir and NiAl, derived from measurements (three are those of functionals that match molecular beams, one of them RPBE), the mean absolute error was 0.41 eV (46% of the mean size) in rev-vdW-DF2, 0.50 (55%) in r²SCAN+rVV10, 0.35 (39%) in optB88-vdW and 0.16 (18%) in RPBE. On average rev-vdW-DF2 put the 7 from the gas 0.56 eV (77%) too low, the 5 splittings on the surface 0.29 eV (31%) too low and the 3 recombinations 0.28 eV (22%) too high. In rev-vdW-DF2, 29 differences between them of over 0.2 eV (0.87 on average) were 58% off, and 86% had the right sign. So rev-vdW-DF2 missed our pass mark (0.2 eV and 25%, with differences under 50% off and 85% right in sign). RPBE met it. Trends between faces are barely tested. No measured case had a halogen, a precursor or a large ligand, or was on Mo or a silicide.", "In all 26 whole reactions that were checked against tabulated enthalpies (of metal halides, carbonyls and RuO₄), all four methods put the way from the gaseous precursor to the film too far uphill, by a mean 1.6 to 1.9 eV a molecule (47% to 57% of the mean size). Their spread doesn't show this error, and how it's shared among the steps is unknown.", "That check is of clean faces. Among spectators only two values were checked, water's binding among O on Ru and CO's barrier to burning among O on Rh (with 0.44 of a layer, against the measured 0.5), and the mean absolute error was 0.18 eV (20% of the mean size) in rev-vdW-DF2, 0.33 (37%) in r²SCAN+rVV10, 0.18 (21%) in optB88-vdW and 0.27 (30%) in RPBE. These are too few for a pass.", "A lower arrangement may exist. A fragment that is no step's reactant has seldom had such a start.", "Of 161 random states and tops on covered faces, a search twice as long from another seed found one lower by over 0.1 eV for 29 (18%), by 1.12 eV at most, and only a higher one for 25. It found one for 1 of the 2 that had none.", "In 14 random cases with no spin in the narrower cells, VASP's r²SCAN+rVV10 gave the saddles' heights over their two ends within 0.008 eV of this program's on average (1.0% of their mean size), and 0.04 eV at worst."], "outcome": "On the lowest proposed path DFT couldn't converge this step's saddle, so the barrier is only an estimate, which may be too high or too low. The top is no stationary point: DFT relaxed it with its reacting coordinates held where PET-MAD's path was highest, and with springs on any other bond within the adsorbate that was about to part. Its distances from the slab were held too, as a first relaxation slid away from that point or was otherwise unsound. ", "top_above_the_reactants_eV": {"clean": {"rev-vdW-DF2": 0.0, "r²SCAN+rVV10": 0.0, "optB88-vdW": 0.0, "RPBE": 0.0}}, "top_above_the_free_molecule_eV": {"clean": {"rev-vdW-DF2": -4.35, "optB88-vdW": -4.43, "RPBE": -0.25}}, "in_rev-vdW-DF2": {"apart": {"Co(iPr-amd)2*": "Co to 5 Co; N to 1 Co (×4)"}, "at_the_top": {"bonds_to_the_slab_Å": {"Co1–Co(l)": [2.27, 2.32, 2.35, 2.4, 2.56], "C6–Co(l)": [2.14], "N7–Co(l)": [1.86], "N18–Co(l)": [1.93], "N34–Co(l)": [2.05, 2.1], "N45–Co(l)": [1.89]}, "own_bonds_Å": {"C2–C6": 1.52, "C6–N7": 1.39, "N7–C8": 1.48, "C8–C10": 1.52, "C8–C14": 1.54, "Co1–N18": 1.99, "C6–N18": 1.41, "N18–C19": 1.5, "C19–C21": 1.52, "C19–C25": 1.53, "C29–C33": 1.5, "C33–N34": 1.37, "N34–C35": 1.5, "C35–C37": 1.53, "C35–C41": 1.52, "C33–N45": 1.34, "N45–C46": 1.49, "C46–C48": 1.52, "C46–C52": 1.53}, "bader_charge_e": -0.94, "bader_charges_e": {"Co1": 0.33, "C2": 0.01, "C6": 0.69, "N7": -1.0, "C8": 0.34, "C10": 0.0, "C14": 0.02, "N18": -1.04, "C19": 0.33, "C21": -0.01, "C25": 0.03, "C29": 0.02, "C33": 0.94, "N34": -1.07, "C35": 0.28, "C37": -0.01, "C41": 0.01, "N45": -1.13, "C46": 0.31, "C48": 0.01, "C52": 0.01}, "work_function_eV": {"the_layer_alone": 5.01, "with_it": 3.48}, "moment_of_the_cell_μB": {"the_layer_alone": 54.99, "with_it": 53.74}, "wavenumbers_cm-1": "54i 52 61 68 70 74 83 92 98 100 116 131 133 152 157 161 165 173 178 182 192 201 214 216 219 221 232 238 241 260 265 270 272 287 310 316 325 327 329 376 393 394 398 421 431 435 449 458 491 512 542 565 575 610 699 754 787 804 806 853 859 880 889 891 902 905 910 924 929 930 933 962 968 982 983 1000 1016 1078 1089 1095 1098 1110 1111 1119 1125 1130 1138 1149 1156 1214 1229 1261 1270 1279 1281 1294 1314 1317 1320 1329 1331 1336 1337 1344 1351 1354 1360 1361 1369 1376 1394 1400 1401 1402 1404 1407 1412 1413 1416 1423 1426 1431 1435 1436 1439 1441 1447 1448 1454 1461 1469 2666 2840 2843 2845 2848 2874 2904 2907 2912 2914 2925 2927 2932 2937 2944 2947 2952 2964 2973 2976 2979 2981 2984 2986 2989 2998 2999 3004 3011 3013 3042 3050 3061 3101"}}, "notes": ["Each method takes the free molecule at its own lowest spin, with 1 unpaired electron in rev-vdW-DF2, but 3 in r²SCAN+rVV10 and 3 in RPBE. On the surface they all began from rev-vdW-DF2's spin, so one that favours another may bind it too weakly, by up to several tenths of an eV.", "The clean face's top is no saddle."], "doubts": ["Some of these results are doubtful; see the notes after them."], "notes_on_the_results": {"doubts": ["Co(iPr-amd)2* has a moment, but r²SCAN+rVV10 would make the whole slab a magnet. So that method ran without spin, and its energy includes rev-vdW-DF2's change with spin, of -6.08 eV.", "Co(iPr-amd)2* has a moment in RPBE that differs from rev-vdW-DF2's by over 2 μB, so that energy may include the slab's own magnetism.", "Co(iPr-amd)2* on the clean face has a moment, but r²SCAN+rVV10 would make the whole slab a magnet. So that method ran without spin, and its energy includes rev-vdW-DF2's change with spin, of -0.08 eV.", "The top has a moment, but r²SCAN+rVV10 would make the whole slab a magnet. So that method ran without spin, and its energy includes rev-vdW-DF2's change with spin, of -5.66 eV.", "The top has a moment in RPBE that differs from rev-vdW-DF2's by over 2 μB, so that energy may include the slab's own magnetism.", "The layer alone has a moment, but r²SCAN+rVV10 would make the whole slab a magnet. So that method ran without spin, and its energy includes rev-vdW-DF2's change with spin, of -6.51 eV.", "The clean face's top has a moment, but r²SCAN+rVV10 would make the whole slab a magnet. So that method ran without spin, and its energy includes rev-vdW-DF2's change with spin, of -0.08 eV."]}, "run_times": ["a search for a fragment's layers with the learned potential PET-MAD (165 atoms): 9,446 s on 16 vCPUs (AMD EPYC).", "anneals by molecular dynamics, and relaxations with a learned potential, and not DFT (160 atoms): 124 s on one shared H100.", "relaxations with a learned potential, and not DFT (160 atoms): 2 s on one shared H100.", "rev-vdW-DF2 relaxation of a slab in our DFT code, 4 runs (160 atoms): 483 to 549 s each on 16 vCPUs (AMD EPYC).", "rev-vdW-DF2 single point on a slab in our DFT code, with a search for lower electronic states, 6 runs (160 to 215 atoms): 83 to 1,157 s each on 16 vCPUs (AMD EPYC, Intel Xeon).", "a search for a fragment's poses with the learned potential PET-MAD (215 atoms): 5,576 s on 16 vCPUs (AMD EPYC).", "a search for a step's saddles with the learned potential PET-MAD, 2 runs (215 atoms): 3,830 to 6,996 s each on 16 vCPUs (AMD EPYC, Intel Xeon).", "rev-vdW-DF2 search for a saddle and its ends in our DFT code, with the learned potential PET-MAD choosing the steps, 2 runs (215 atoms): 19,039 to 28,091 s each on 16 vCPUs (Intel Xeon).", "r²SCAN+rVV10 single point on a slab in our DFT code, with a search for lower electronic states, 2 runs (160 to 215 atoms): 413 to 435 s each on 16 vCPUs (Intel Xeon).", "optB88-vdW single point on a slab in our DFT code, with a search for lower electronic states, 2 runs (160 to 215 atoms): 608 to 2,303 s each on 16 vCPUs (AMD EPYC, Intel Xeon).", "RPBE single point on a slab in our DFT code, with a search for lower electronic states, 2 runs (160 to 215 atoms): 1,016 to 1,817 s each on 16 vCPUs (AMD EPYC, Intel Xeon).", "rev-vdW-DF2 relaxation of a held top in our DFT code, with the learned potential PET-MAD choosing the steps, 2 runs (215 atoms): 699 to 1,772 s each on 16 vCPUs (Intel Xeon).", "rev-vdW-DF2 force constants of an adsorbate by finite differences in our DFT code, 10 runs (215 atoms): 2,782 to 4,108 s each on 16 vCPUs (Intel Xeon)."]}